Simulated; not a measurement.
{"formula": "TlCuTc2O8", "space_group": "C2/m", "property": "effective masses", "method": {"name": "r²SCAN without spin–orbit coupling or phonons, as the bare bands' conductivity masses, averaged over each edge's carriers at 300 K", "program": "The DFT code and BoltzTraP2 26.3.1"}, "notes": ["A carrier's mass is the harmonic mean over directions.", "The distance to the next band is the least at one k-point, among the states within 0.1 eV of the edge.", "Coordinates of k are in the reciprocal axes of the conventional cell.", "The remaining notes are on the crystal's structure and ground state.", "r²SCAN binds monovalent Cu in oxides too weakly against divalent Cu and the metal, by about 0.1 eV for each Cu atom in our test against measurement. So it makes Cu₂O unstable against CuO and Cu, though the real one is stable.", "r²SCAN puts Cu's and Ag's filled d levels too high, so such a compound's gap is typically 0.8 to 1.5 eV too narrow, and can close."], "caution": "Some of these results are doubtful; see the notes after them.", "values": {"electron_mass_mₑ": 1.5, "electron_masses_by_direction_mₑ": {"at 2° from a": 1.0, "at 2° from the normal to the ab plane": 1.8, "along b": 2.6}, "electron_density_of_states_mass_mₑ": 1.5, "effective_density_of_conduction_states_at_300_K_per_cm3": 4.7e+19, "conduction_bottom_at": "zone-boundary point k = (1, 0, 0)", "distance_to_the_next_conduction_band_eV": 0.27, "hole_mass_mₑ": 2.6, "hole_masses_by_direction_mₑ": {"along b": 1.8, "at 15° from [101]": 2.0, "at 19° from [10−1]": 8.0}, "hole_density_of_states_mass_mₑ": 2.6, "effective_density_of_valence_states_at_300_K_per_cm3": 1.1e+20, "valence_top_at": "zone-boundary point k = (1, 0, 0)", "distance_to_the_next_valence_band_eV": 0.34}, "structure": {"cell": {"a": 8.502, "b": 5.908, "c": 7.876, "beta": 98.37}, "sites": [["Tl", "2a", 0, 0, 0], ["Cu", "2c", 0, 0, 0.5], ["Tc", "4i", 0.3876, 0, 0.7085], ["O", "4i", 0.2327, 0, 0.5398], ["O", "4i", 0.3169, 0, 0.9021], ["O", "8j", 0.0001, 0.2578, 0.3071]], "relaxed_in": "r²SCAN", "starting_structure": "a calculated one from the Alexandria database"}, "ground_state": {"method": "r²SCAN", "program": "dft", "energy_above_hull_meV_per_atom": 7, "magnetic_order": "none"}, "notes_on_the_results": {"notes": ["The gap of these bands, 0.73 eV, is well under HSE06's with spin–orbit coupling, 1.36, so their edges may be other states than the real ones, or have other shapes."], "on_the_method": {"known_error": "These bands' gap is far from HSE06's, which our tests don't cover, and a light band's mass can then be off by a factor of two or more."}}, "run_times": {"this_property": ["r²SCAN single point with band energies, 5 runs (12 atoms, 120 k-points): from 5 s (bands at 71 k-points) to 20 s (bands at 253 k-points) on 16 vCPUs, summing to 63 s.", "BoltzTraP2, band interpolation and Boltzmann transport (12 atoms, 4 bands, 384 irreducible k-points): 10 s on 4 vCPUs (Intel Xeon).", "Together these used 17 vCPU-minutes."]}}